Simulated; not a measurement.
{"formula": "Al3O3(PO4)", "space_group": "R3m", "property": "piezoelectric response", "method": {"name": "r²SCAN, from the Berry phases and stresses of strained cells, the Born charges and the vibrations at Γ, at 0 K", "program": "dft", "known_error": "In our tests of r²SCAN on three crystals like wurtzite, d₃₃ was 2 to 20% from the measured one, and a soft crystal's coefficients, or those whose electrons' and atoms' parts largely cancel, can be much further off."}, "notes": ["The coefficients are the independent ones of one domain, in Voigt's notation, with x along a and y in the plane of a and b. e is for a held strain, and d for a free crystal. Both change sign in the inverted crystal.", "The remaining notes are on the crystal's structure and ground state.", "The gap in r²SCAN is typically 20 to 30% too narrow, by our tests."], "structure": {"cell": {"a": 7.701, "c": 6.509}, "sites": [["Al", "9b", 0.1272, 0.8728, 0], ["P", "3a", 0, 0, 0.5832], ["O", "3a", 0, 0, 0.8266], ["O", "9b", 0.2063, 0.7937, 0.7723], ["O", "9b", 0.2245, 0.7755, 0.188]], "relaxed_in": "r²SCAN", "starting_structure": "a calculated one, made by putting other elements into a structure from the Materials Project or the Crystallography Open Database and relaxing it with the learned potential PET-OMat"}, "values": {"largest_longitudinal_e_C_per_m2": 0.95, "largest_longitudinal_d_pC_per_N": 4.0, "largest_shear_d_pC_per_N": 7.2, "size_of_hydrostatic_d_pC_per_N": 2.1, "largest_longitudinal_g_mV_m_per_N": 59.1, "largest_thickness_coupling_k2_percent": 4.2, "largest_shear_thickness_coupling_k2_percent": 7.8, "largest_clamped_film_e31f_C_per_m2": 0.7, "largest_harvesting_figure_GPa": 7.2, "e_C_per_m2": {"e15": 0.52, "e22": 0.55, "e31": 0.42, "e33": 0.37}, "d_pC_per_N": {"d15": 5.0, "d22": 2.6, "d31": 0.8, "d33": 0.5}, "elastic_constants_GPa": {"C11": 310, "C12": 119, "C13": 123, "C33": 347, "C44": 93.3, "C14": -10.1}}, "ground_state": {"method": "r²SCAN", "program": "dft", "energy_above_hull_meV_per_atom": 18, "magnetic_order": "none"}, "notes_on_the_results": {"notes": ["The longitudinal e is largest in size along (x, y, z) = (0.00, 0.87, 0.48), at +0.95 C/m². Of that, +0.03 comes from the electrons with the atoms held, and +0.92 from the atoms' shifts.", "A plate's most nearly longitudinal thickness vibration has a coupling k² of up to 4.2%, with the plate's normal along (x, y, z) = (0.00, 0.87, 0.48). Along it, the static permittivity with the cell held is 7.1, and the stiffness against stretching is 325 GPa. A shear thickness vibration's k² is up to 7.8%, with the normal along a. Its motion is along (x, y, z) = (0.00, 0.74, −0.68), with an e of 0.76 C/m² in size and a stiffness at zero field of 105 GPa. The static permittivity along that normal is 7.3.", "In a film that its substrate holds in the plane, the transverse coefficient e₃₁,f, which is the charge on its faces for a stretch in the plane, is up to 0.70 C/m² in size, with the film's normal along (x, y, z) = (0.00, 0.98, 0.17). With that normal, e₃₁,f is −0.70 C/m² for a stretch along (x, y, z) = (1.00, 0.00, 0.00), against −0.41 for one across that. Of the −0.70, −0.02 comes from the electrons with the atoms held, and −0.68 from the atoms' shifts, to which the vibration at 643 cm⁻¹ (81% O and 19% Al, by kinetic energy) gives −0.35. The harvesting figure e₃₁,f²/ε is up to 7.2 GPa, with the normal along (x, y, z) = (0.00, 0.98, 0.19), where the film's relative permittivity is 7.7.", "In size, the largest longitudinal d is 4.0 pC/N, along (x, y, z) = (0.00, 0.91, 0.42). The largest voltage coefficient g of a plate with electrodes on its faces, which is d over the free crystal's permittivity, both along its normal, is 59.1 mV m/N, along (x, y, z) = (0.00, 0.89, 0.45). The largest shear coefficient of any cut is 7.2 pC/N in size, with the field along a, and the shear in a plane that contains the field. The hydrostatic coefficient, which is the polarisation that an equal pressure on all sides gives, is 2.1 pC/N in size. For a field along the polar axis, in whichever sense gives the larger result, the least of the three principal strain coefficients is 0.5 pC/N. That is no further from zero than its error of 0.8 pC/N, so its sign isn't settled."]}, "run_times": {"this_property": ["r²SCAN DFPT Γ-point phonons, permittivity and Born charges with their ground state (11 atoms, 100 k-points, further k-points of its own for the field's response): 18 s on 16 vCPUs (AMD EPYC).", "r²SCAN single point with Berry-phase polarisation, 5 runs (11 atoms, 5×5×5 k-mesh): 9 to 11 s each on 4 vCPUs, summing to 51 s.", "Together these used 8.2 vCPU-minutes."]}}